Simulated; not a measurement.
{"formula": "Co6GeB2", "space_group": "Immm", "property": "electric field gradients and quadrupole couplings", "method": {"name": "r²SCAN", "program": "dft", "known_error": "In our tests on 74 crystals, none a known magnet or with a U, 83 quadrupole couplings lay typically 10% from the measured ones, but small ones can be far off, and in four salts with nearly degenerate d orbitals Fe's Mössbauer splittings were mostly 1.6 to 3 times too large."}, "notes": ["The gradients are for atoms at rest. Vzz is the tensor's principal value of largest size. A coupling is the size of eQVzz/h, for the isotope's tabulated quadrupole moment Q (Stone, IAEA, INDC(NDS)-0833, 2021). A site's number counts its element's sites in the structure's order.", "The gradients are those of the magnetic state, whose order, uneven filling of the orbitals or slight distortion can give a site a gradient or an asymmetry that the structure's symmetry forbids. Where it makes a site's atoms differ, the largest is given. An NQR line leaves out the hyperfine field of that order, which would split it.", "The remaining notes are on the crystal's structure and ground state.", "r²SCAN puts the magnetic metals Cr, Fe and Co too low in energy beside many of their compounds, so one that has been made can seem unstable, most of all where that element is among its competing phases.", "r²SCAN can give a metal moments that are too large, or that the real one lacks, and can choose the wrong order."], "values": {"sites": {"Co1": {"Vzz_1e21_V_per_m2": -1.89, "asymmetry": 0.02, "isotope": "59Co", "quadrupole_coupling_size_MHz": 19.2, "highest_NQR_line_MHz": 4.12}, "Co2": {"Vzz_1e21_V_per_m2": 3.33, "asymmetry": 0.46, "isotope": "59Co", "quadrupole_coupling_size_MHz": 33.8, "highest_NQR_line_MHz": 7.08}, "Co3": {"Vzz_1e21_V_per_m2": -0.53, "asymmetry": 0.01, "isotope": "59Co", "quadrupole_coupling_size_MHz": 5.39, "highest_NQR_line_MHz": 1.15}, "Ge1": {"Vzz_1e21_V_per_m2": 4.64, "asymmetry": 0.69, "isotope": "73Ge", "quadrupole_coupling_size_MHz": 22.0, "highest_NQR_line_MHz": 3.52}, "Ge2": {"Vzz_1e21_V_per_m2": -4.23, "asymmetry": 0.44, "isotope": "73Ge", "quadrupole_coupling_size_MHz": 20.0, "highest_NQR_line_MHz": 3.29}, "B1": {"Vzz_1e21_V_per_m2": 0.76, "asymmetry": 0.72, "Vzz_axis": "along b (towards a neighbouring B)", "isotope": "11B", "quadrupole_coupling_size_MHz": 0.749, "highest_NQR_line_MHz": 0.405}, "B2": {"Vzz_1e21_V_per_m2": 0.32, "asymmetry": 0.08, "Vzz_axis": "along b", "isotope": "11B", "quadrupole_coupling_size_MHz": 0.312, "highest_NQR_line_MHz": 0.156}}}, "structure": {"cell": {"a": 6.674, "b": 6.845, "c": 7.577}, "sites": [["Co", "8l", 0, 0.2045, 0.239], ["Co", "8m", 0.304, 0, 0.318], ["Co", "8n", 0.2944, 0.19, 0], ["Ge", "2a", 0, 0, 0], ["Ge", "2c", 0.5, 0.5, 0], ["B", "4g", 0, 0.3555, 0], ["B", "4j", 0.5, 0, 0.1175]], "relaxed_in": "r²SCAN", "starting_structure": "a calculated one from the Alexandria database"}, "ground_state": {"method": "r²SCAN", "program": "dft", "energy_above_hull_meV_per_atom": 64, "magnetic_order": "ferromagnetic"}, "notes_on_the_results": {"notes": ["By Löwdin's projections, B1's p orbital along the axis of Vzz holds 0.82 electrons, and the two across it 1.01 each on average; B2's p orbital along the axis of Vzz holds 0.98 electrons, and the two across it 0.96 each on average. These counts move charge from anions to cations, so they compare only between sites with like neighbours, and to about 0.03 electron. In our tests an imbalance of under 0.2 electron followed the gradient poorly.", "At Co1, Co2, Co3, Ge1 and Ge2, a coarser mesh of k-points may change the gradient by up to a quarter, or by 0.04 × 10²¹ V/m² where it is small."]}, "run_times": {"this_property": ["r²SCAN single point with electric field gradients, 2 runs (18 atoms, spin-polarised): 80 s (8×8×8 k-mesh) and 2.8 min (11×11×11 k-mesh) on 16 vCPUs (AMD EPYC).", "r²SCAN single point (18 atoms, 8×8×8 k-mesh, spin-polarised): 1.8 min on 16 vCPUs (AMD EPYC).", "Together these used 95 vCPU-minutes."]}}